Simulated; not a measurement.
{"formula": "NiPd4Al5", "space_group": "P4/mmm", "property": "electric field gradients and quadrupole couplings", "method": {"name": "r²SCAN", "program": "our DFT code", "known_error": "In our tests on 74 crystals, 83 quadrupole couplings of various elements lay typically 10% from the measured ones, and within 25% four times in five, though small ones can be far off."}, "notes": ["The gradients are for atoms at rest. Vzz is the tensor's principal value of largest size. A coupling is the size of eQVzz/h, for the isotope's tabulated quadrupole moment Q (Stone, IAEA, INDC(NDS)-0833, 2021). A site's number counts its element's sites in the structure's order.", "The gradient at Ni is less sure than the known error says. In our repeats of gradients over 0.3 × 10²¹ V/m² that passed our other checks, our DFT code's and VASP's sizes differed by over a quarter at 17 of 48 sites of Ni and 12 of 44 of Ir, against 4% of all others."], "caution": "Some of these results are doubtful; see the notes after them.", "structure": {"cell": {"a": 3.003, "c": 15.222}, "sites": [["Ni", "1a", 0, 0, 0], ["Pd", "2g", 0, 0, 0.1925], ["Pd", "2g", 0, 0, 0.3969], ["Al", "1d", 0.5, 0.5, 0.5], ["Al", "2h", 0.5, 0.5, 0.0894], ["Al", "2h", 0.5, 0.5, 0.295]], "relaxed_in": "r²SCAN", "starting_structure": "a calculated one from the Alexandria database"}, "values": {"sites": {"Ni": {"Vzz_1e21_V_per_m2": -0.63, "asymmetry": 0.0, "isotope": "61Ni", "quadrupole_coupling_size_MHz": 2.45, "highest_NQR_line_MHz": 1.23}, "Pd1": {"Vzz_1e21_V_per_m2": 0.1, "asymmetry": 0.0, "isotope": "105Pd", "quadrupole_coupling_size_MHz": 1.54, "highest_NQR_line_MHz": 0.461}, "Pd2": {"Vzz_1e21_V_per_m2": 1.71, "asymmetry": 0.0, "isotope": "105Pd", "quadrupole_coupling_size_MHz": 27.3, "highest_NQR_line_MHz": 8.2}, "Al1": {"Vzz_1e21_V_per_m2": -0.07, "asymmetry": 0.0, "Vzz_axis": "along c", "isotope": "27Al", "quadrupole_coupling_size_MHz": 0.246, "highest_NQR_line_MHz": 0.074}, "Al2": {"Vzz_1e21_V_per_m2": -0.06, "asymmetry": 0.0, "Vzz_axis": "along c (towards a neighbouring Al)", "isotope": "27Al", "quadrupole_coupling_size_MHz": 0.212, "highest_NQR_line_MHz": 0.064}, "Al3": {"Vzz_1e21_V_per_m2": 0.05, "asymmetry": 0.0, "Vzz_axis": "along c", "isotope": "27Al", "quadrupole_coupling_size_MHz": 0.172, "highest_NQR_line_MHz": 0.052}}}, "ground_state": {"method": "r²SCAN", "program": "our DFT code", "energy_above_hull_meV_per_atom": 37, "magnetic_order": "none"}, "notes_on_the_results": {"notes": ["At Al2, a coarser mesh of k-points changes the gradient by 18%.", "By Löwdin's projections, Al1's p orbital along the axis of Vzz holds 0.77 electrons, and the two across it 0.76 each on average; Al2's p orbital along the axis of Vzz holds 0.78 electrons, and the two across it 0.79 each on average; Al3's p orbital along the axis of Vzz holds 0.76 electrons, and the two across it 0.76 each on average. These counts move charge from anions to cations, so they compare only between sites with like neighbours, and to about 0.03 electron. In our tests an imbalance of under 0.2 electron followed the gradient poorly.", "The gradient at Pd1 and Pd2 is what is left of large parts that cancel. In our repeats of gradients over 0.3 × 10²¹ V/m² that passed our other checks, our DFT code's and VASP's sizes differed by over a quarter at 3 of 36 sites of Pd and 12 of 55 of Pt.", "At Ni, Pd1 and Pd2, a coarser mesh of k-points may change the gradient by up to a quarter, or by 0.04 × 10²¹ V/m² where it is small."]}, "run_times": {"this_property": ["Our DFT code, r²SCAN single point with electric field gradients (10 atoms, 2,888 k-points): 15 s on 16 vCPUs (AMD EPYC).", "Our DFT code, r²SCAN single point with electric field gradients (10 atoms, 1,350 k-points): 48 s on 4 vCPUs (AMD EPYC).", "Our DFT code, r²SCAN single point (10 atoms, 676 k-points): 24 s on 4 vCPUs (AMD EPYC).", "Together these used 8.8 vCPU-minutes."]}}